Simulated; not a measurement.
{"formula": "Rh4Pt2In2B", "space_group": "I4/mmm", "property": "electric field gradients and quadrupole couplings", "method": {"name": "r²SCAN", "program": "dft", "known_error": "These runs use's own PAW data, which differ from the ground state's."}, "notes": ["The gradients are for atoms at rest. Vzz is the tensor's principal value of largest size. A coupling is the size of eQVzz/h, for the isotope's tabulated quadrupole moment Q (Stone, IAEA, INDC(NDS)-0833, 2021).", "Spin–orbit coupling is left out, which can move the gradients at and beside Pt and In. In our tests it moved some heavy elements' by next to nothing, and Bi's in Bi₂Se₃ by over half.", "We haven't compared a gradient at Pt with measurement, so the known error doesn't cover it."], "caution": "Some of these results are doubtful; see the notes after them.", "values": {"sites": {"Rh": {"Vzz_1e21_V_per_m2": -2.31, "asymmetry": 0.94}, "Pt": {"Vzz_1e21_V_per_m2": -10.8, "asymmetry": 0.0, "Vzz_axis": "along c (towards a neighbouring B)"}, "In": {"Vzz_1e21_V_per_m2": -2.01, "asymmetry": 0.0, "isotope": "115In", "quadrupole_coupling_size_MHz": 37.5, "highest_NQR_line_MHz": 6.25}, "B": {"Vzz_1e21_V_per_m2": 0.19, "asymmetry": 0.0, "isotope": "11B", "quadrupole_coupling_size_MHz": 0.185, "highest_NQR_line_MHz": 0.093}}}, "structure": {"cell": {"a": 5.749, "c": 7.972}, "sites": [["Rh", "8h", 0.2545, 0.2545, 0], ["Pt", "4e", 0, 0, 0.261], ["In", "4d", 0, 0.5, 0.25], ["B", "2a", 0, 0, 0]], "relaxed_in": "r²SCAN", "starting_structure": "a guess, made by putting other elements into another crystal's structure, and relaxing or resizing it with learned potentials"}, "ground_state": {"method": "r²SCAN", "program": "dft", "energy_above_hull_meV_per_atom": 0, "magnetic_order": "none"}, "notes_on_the_results": {"notes": ["By Löwdin's projections in the DFT code, Pt's d orbitals hold 8.89 electrons, and dxy + dx²−y² − (dxz + dyz)/2 − dz² is +0.22, with z along the axis of Vzz. These counts move charge from anions to cations, so they compare only between sites with like neighbours, and to about 0.03 electron. A positive imbalance makes Vzz more positive, but uneven p orbitals, which aren't counted, often outweigh it.", "The gradient at Pt is what is left of large parts that cancel.", "At Rh, In and B, a coarser mesh of k-points may change the gradient by up to a quarter, or by 0.04 × 10²¹ V/m² where it is small.", "Where the asymmetry is near 1, Vzz's sign and axis say little."]}, "run_times": {"this_property": ["r²SCAN single point with electric field gradients (9 atoms, 15×15×15 k-mesh): 61 s on 4 vCPUs (Intel Xeon).", "r²SCAN single point with electric field gradients on a coarser k-mesh as a check (9 atoms, 11×11×11 k-mesh): 58 s on 4 vCPUs (Intel Xeon).", "r²SCAN single point (9 atoms, 9×9×9 k-mesh): 24 s on 4 vCPUs (AMD EPYC).", "Together these used 9.5 vCPU-minutes."]}}